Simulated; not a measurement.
{"property": "adsorption energy", "adsorbate": "Hacac", "adsorbate_name": "acetylacetone (enol)", "adsorbate_formula": "C5H8O2", "surface": "TiN(111), with a full layer of F in the places of the next N", "series": ["Adsorption of Hacac on TiN(111), changing how the surface is ended"], "definition": "The energy of the slab with one adsorbate, less those of the relaxed clean slab and the free adsorbate, so that a negative one means binding. It has no zero-point, thermal or spin–orbit term.", "method": "Plane-wave PAW DFT, with a dipole correction and Gaussian smearing of 0.2 eV, extrapolated to none. r²SCAN+rVV10 relaxed the slabs at a cutoff of 570 eV with a shifted 2×2 mesh, and their energies are single points with a shifted 3×3 mesh. rev-vdW-DF2 and vdW-DF2 each relaxed the lowest structure and its references again, with no search of its own (so a looser form may be lower in it) and with the slab scaled to its own lattice, at 510 eV (570 for vdW-DF2). The free adsorbate is in a box, at Γ with 0.01 eV of smearing, relaxed from a conformer that the learned potential OrbMol chose. The DFT code's cutoffs are the middle of a smooth edge, and its single points have its search for lower electronic states. The slab's runs have no spin.", "slab": "The slab was cut from the bulk crystal, with 7 atomic layers, of which 4 are Ti. The lowest 3 are held at the bulk's places. A held layer of O covers its back. Its cell has 48 Ti, 36 N, 12 F and 12 O, and one adsorbate on one side, which is 1.08 per nm².", "search": "The learned potential PET-MAD with D3 and another learned potential proposed poses from 240 starts and 48 further moves. DFT took a few steps in 10 trials, and went on to relax 4. The search was for the whole molecule, and didn't look for its reactions, whose products may lie much lower. Starts were put in contact, so a barrier may lie between the gas and a structure here.", "known_errors": "This sort of face wasn't checked against measurements. On others r²SCAN+rVV10 mostly bound small adsorbates too strongly, with mean errors of 23% for atoms, radicals and CO on bare metals, 31% for other molecules there and 41% on bare conducting compounds. Against the RPA on its own structures, on Cu, Ru, Mo and TiN, r²SCAN+rVV10 bound molecules more strongly by 0.42 eV on average (44%, in 38 cases), and atoms and radicals by 0.45 eV (12%, in 17). rev-vdW-DF2 did so by 21% and 13%. In 70 random cases, two searches that were at least as thorough as this one differed by over 0.05 eV in five (by up to 1.2 eV, or about 50%), and in a sixth only one of them found a minimum with the molecule whole. So a lower structure is missed in a few per cent or more. In 25 cases, 1.3 to 2 times the area moved the energy by 0.02 eV on average (1%), and 0.19 at most. On ten metallic faces two more held layers moved CO's and O's energies by 0.06 eV on average (2%), and by 0.13 at most.", "notes": ["The full, ordered layer is an idealised ending."], "adsorption_energy_eV": {"r²SCAN+rVV10": -0.56, "rev-vdW-DF2": -0.45, "vdW-DF2": -0.51}, "agreement": "The 3 functionals agree on the sign. They span 0.11 eV, or 20% of r²SCAN+rVV10's value.", "log10_of_the_desorption_rate_per_s": {"about": "Only an estimate, which takes the binding energy for the barrier. Its prefactor of 1e16 per second is assumed, and could be off by two or three powers of ten. Each 0.1 eV of error in the energy is about another, and r²SCAN+rVV10 mostly binds too strongly, so the true rate is probably higher, and may lie outside the range. A reaction may come first.", "150 °C": {"r²SCAN+rVV10": 9, "range_over_the_functionals": [9, 11]}, "300 °C": {"r²SCAN+rVV10": 11, "range_over_the_functionals": [11, 12]}}, "in_r²SCAN+rVV10": {"geometry": {"about": "A bond here is a distance within 0.4 Å of the sum of two covalent radii, or 0.3 Å with H.", "binding": "No atom of it is within bonding distance of the surface, and it has no ordinary hydrogen bond.", "pair_that_comes_nearest_to_a_bond_ang": {"adsorbate O to surface Ti": 3.69}, "height_of_its_lowest_O_over_the_outermost_F_ang": 2.44, "its_most_changed_bonds_free_and_adsorbed_ang": {"O–H": [[1.036, 1.026]]}, "largest_move_in_the_slab_but_for_H_ang": {"F": 0.02}, "shortest_distance_to_its_periodic_images_ang": 4.49}, "parts_of_the_energy_eV": {"straining_the_slab": 0.01, "straining_the_adsorbate": 0.01, "between_its_periodic_images_without_the_slab": -0.02, "joining_the_two_in_those_shapes": -0.56}, "rVV10's_term_within_the_whole_eV": -0.41, "bader_charges_e": {"net_on_the_adsorbate's_atoms": 0.03}, "dipole_of_the_free_adsorbate_debye": 3.12, "work_function_clean_and_covered_eV": [4.33, 4.02], "d_band_centre_of_the_clean_site_from_the_fermi_level_eV": {"Ti": 0.66}, "other_relaxed_structures": [{"binding": "No atom of it is within bonding distance of the surface, and it has no ordinary hydrogen bond.", "energy_from_the_same_zero_eV": -0.53}], "structure": {"about": "In Å, from the slab's nearest atom, with z along the outward normal.", "cell_ang": [[10.347, 0.0, 0.0], [-5.174, 8.961, 0.0], [0.0, 0.0, 30.0]], "adsorbate": ["C 5.52 1.98 2.87", "C 4.03 1.83 2.69", "O 3.33 2.84 2.44", "C 3.45 0.54 2.84", "C 2.09 0.38 2.76", "C 1.38 -0.91 2.97", "O 1.30 1.41 2.52", "H 5.83 2.99 2.60", "H 6.06 1.25 2.28", "H 5.77 1.80 3.92", "H 4.07 -0.32 3.04", "H 0.68 -1.08 2.15", "H 2.08 -1.74 3.04", "H 0.79 -0.85 3.89", "H 1.94 2.21 2.43"], "nearest_atoms_of_the_slab": ["F 0.00 0.00 0.00", "F 5.18 0.04 0.06", "F 5.19 2.99 -0.01", "F 2.58 1.51 -0.10", "F 7.72 1.53 0.02", "F 2.55 -1.46 0.01", "F 0.00 -2.94 0.06", "F 2.54 4.53 0.00", "F 0.00 3.04 0.05", "Ti 0.84 -1.50 -1.26", "Ti 6.02 1.49 -1.26", "F 7.75 4.51 -0.07", "Ti 3.46 3.07 -1.24", "Ti 0.78 1.54 -1.24"]}}, "as_the_other_functionals_relaxed_it": {"rev-vdW-DF2": {"lattice_longer_by_percent": 0.1, "distance_from_its_H_to_Ti_ang": 3.54}, "vdW-DF2": {"lattice_longer_by_percent": 2.5, "distance_from_its_O_to_Ti_ang": 3.88}}, "orbital_levels_from_the_vacuum_eV": {"about": "An empty level within 1.2 eV of the vacuum is left out.", "r²SCAN+rVV10": {"free_adsorbate": {"highest_filled": -6.14, "lowest_empty": -2.11}}}, "runs_below": "They are those on the slab with its adsorbate, and any that ran out of memory. The references' had like inputs, and are left out with their warnings. The first steps were stopped after six on purpose, which the DFT code can call a failure.", "run_times": ["relaxations with a learned potential, and not DFT (123 atoms): 50 s on one shared H100.", "search for poses with the learned potential PET-MAD-S 1.6.0 and D3 (123 atoms): 1,615 s on 16 vCPUs (AMD EPYC).", "r²SCAN+rVV10 first steps from several poses in the DFT code, 3 runs (123 atoms): 663 to 1,155 s each on 8 vCPUs (AMD EPYC, Intel Xeon).", "r²SCAN+rVV10 relaxation, 4 runs (123 atoms): 91 to 1,301 s each on 8 vCPUs (AMD EPYC, Intel Xeon).", "run in the DFT code that needed more memory, 2 runs: 784 to 920 s each on 8 vCPUs (AMD EPYC).", "r²SCAN+rVV10 single point (123 atoms): 1,090 s on 16 vCPUs (Intel Xeon).", "r²SCAN+rVV10 single point, 3 runs (123 atoms): 496 to 1,006 s each on 8 vCPUs (AMD EPYC, Intel Xeon).", "rev-vdW-DF2 relaxation (123 atoms): 1,096 s on 8 vCPUs (Intel Xeon).", "rev-vdW-DF2 single point (123 atoms): 187 s on 8 vCPUs (Intel Xeon).", "vdW-DF2 relaxation (123 atoms): 898 s on 8 vCPUs (AMD EPYC).", "vdW-DF2 single point (123 atoms): 335 s on 8 vCPUs (Intel Xeon)."]}